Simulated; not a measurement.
{"formula": "CaPdZn2Ga", "space_group": "Imm2", "property": "electric field gradients and quadrupole couplings", "method": {"name": "r²SCAN", "program": "our DFT code", "known_error": "In our tests on 74 crystals, 83 quadrupole couplings of various elements lay typically 10% from the measured ones, and within 25% four times in five, though small ones can be far off."}, "notes": ["The gradients are for atoms at rest. Vzz is the tensor's principal value of largest size. A coupling is the size of eQVzz/h, for the isotope's tabulated quadrupole moment Q (Stone, IAEA, INDC(NDS)-0833, 2021). A site's number counts its element's sites in the structure's order.", "The gradient at Pd is what is left of large parts that cancel. In our repeats of gradients over 0.3 × 10²¹ V/m² that passed our other checks, our DFT code's and VASP's sizes differed by over a quarter at 3 of 36 sites of Pd and 12 of 55 of Pt."], "caution": "Some of these results are doubtful; see the notes after them.", "values": {"sites": {"Ca": {"Vzz_1e21_V_per_m2": 0.31, "asymmetry": 0.55, "isotope": "43Ca", "quadrupole_coupling_size_MHz": 0.308, "highest_NQR_line_MHz": 0.064}, "Pd": {"Vzz_1e21_V_per_m2": 3.54, "asymmetry": 0.2, "isotope": "105Pd", "quadrupole_coupling_size_MHz": 56.5, "highest_NQR_line_MHz": 16.8}, "Zn1": {"Vzz_1e21_V_per_m2": 0.75, "asymmetry": 0.44, "isotope": "67Zn", "quadrupole_coupling_size_MHz": 2.22, "highest_NQR_line_MHz": 0.644}, "Zn2": {"Vzz_1e21_V_per_m2": -0.79, "asymmetry": 0.72, "isotope": "67Zn", "quadrupole_coupling_size_MHz": 2.34, "highest_NQR_line_MHz": 0.648}, "Ga": {"Vzz_1e21_V_per_m2": -1.55, "asymmetry": 0.87, "Vzz_axis": "along b", "isotope": "69Ga", "quadrupole_coupling_size_MHz": 6.41, "highest_NQR_line_MHz": 3.58}}}, "structure": {"cell": {"a": 4.271, "b": 4.278, "c": 10.259}, "sites": [["Ca", "2a", 0, 0, 0], ["Pd", "2b", 0, 0.5, 0.2544], ["Zn", "2a", 0, 0, 0.6218], ["Zn", "2b", 0, 0.5, 0.7493], ["Ga", "2a", 0, 0, 0.3796]], "relaxed_in": "r²SCAN", "starting_structure": "a calculated one from the Alexandria database"}, "ground_state": {"method": "r²SCAN", "program": "our DFT code", "energy_above_hull_meV_per_atom": 75, "magnetic_order": "none"}, "notes_on_the_results": {"notes": ["By Löwdin's projections, Ga's p orbital along the axis of Vzz holds 0.95 electrons, and the two across it 1.03 each on average. These counts move charge from anions to cations, so they compare only between sites with like neighbours, and to about 0.03 electron. In our tests an imbalance of under 0.2 electron followed the gradient poorly.", "At Ca, Pd, Zn1 and Zn2, a coarser mesh of k-points may change the gradient by up to a quarter, or by 0.04 × 10²¹ V/m² where it is small.", "Where the asymmetry is near 1, Vzz's sign and axis say little."]}, "run_times": {"this_property": ["Our DFT code, r²SCAN single point with electric field gradients (5 atoms, 4,320 k-points): 29 s on 16 vCPUs (AMD EPYC).", "Our DFT code, r²SCAN single point with electric field gradients (5 atoms, 2,025 k-points): 47 s on 4 vCPUs (AMD EPYC).", "Our DFT code, r²SCAN single point (5 atoms, 972 k-points): 44 s on 4 vCPUs (Intel Xeon).", "Together these used 14 vCPU-minutes."]}}